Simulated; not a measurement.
{"formula": "Na3DyCl6", "space_group": "P2_1/c", "property": "point defect", "of": {"defect": "Na vacancy", "site": ["Na", "4e", 0.2077, 0.0882, 0.7418]}, "method": {"name": "r²SCAN+rVV10 supercell at one k-point, searched from several starting structures in PBEsol, corrected for its size, and set against HSE06's band edges", "program": "VASP 6.6.1, with our DFT code for the band edges and the permittivity, and pydefect 0.10.1 for the correction"}, "notes": ["Only the nearest neighbours are listed, so longer bonds may be left out.", "The remaining notes are on the crystal's structure and ground state.", "Dy is calculated as trivalent, with its 4f electrons held in the core, so their moment and levels are left out. Its PAW file is pslibrary's, regenerated with an added f projector that was set by agreement with VASP.", "The gap in r²SCAN+rVV10 is usually too narrow, but the 4f levels that are left out, above all Pr's and Tb's, can really lie inside a wide gap, and make the real one narrower still."], "caution": "Some of these results are doubtful; see the notes after them.", "values": {"stable_charges": null, "transition_levels": null, "formation_energy_with_fermi_level_at_valence_band_top_eV": null, "formation_energy_with_fermi_level_in_mid_gap_eV": null}, "structure": {"cell": {"a": 6.7, "b": 7.226, "c": 11.932, "beta": 122.89}, "sites": [["Na", "2a", 0, 0, 0], ["Na", "4e", 0.2077, 0.0882, 0.7418], ["Dy", "2d", 0.5, 0, 0.5], ["Cl", "4e", 0.1114, 0.1802, 0.4313], ["Cl", "4e", 0.2518, 0.6917, 0.4205], ["Cl", "4e", 0.4052, 0.0625, 0.2576]], "relaxed_in": "r²SCAN+rVV10", "starting_structure": "a measured one from the Crystallography Open Database"}, "ground_state": {"method": "r²SCAN+rVV10", "program": "our DFT code", "energy_above_hull_meV_per_atom": 7, "magnetic_order_without_4f_moments": "none"}, "notes_on_the_results": {"notes": ["Charges from +3 to −1 were calculated, in a supercell of 60 atoms whose images lie 9.9 Å apart. There, at one mean-value k-point, away from Γ, VASP relaxed 15 defect structures with PBEsol, and then, with r²SCAN+rVV10, the best at each charge that the defect held. A relaxation stops, often at its first step in the second functional, once it is predicted to gain under 4 meV more in the first or 8 meV in the second, and that gain is counted. One that runs out of steps may have up to 50 meV left. The size correction (after Kumagai and Oba) uses a static permittivity taken as 7 to 40 by axis. In our DFT code's perturbation theory with r²SCAN a polar vibration is too near zero in frequency to fix the permittivity, and that vibration is taken as real and very soft. Of two sites it is on the one that is lowest at a charge of −1, by 0.05 eV in PBEsol. Its other charges were started only there, and on another site its levels may differ.", "The band edges are HSE06's, by our DFT code, 6.8 eV apart. Aligned by the mean electrostatic potential, HSE06's valence-band top lies 0.55 eV below r²SCAN+rVV10's, and its conduction-band bottom 0.29 eV above r²SCAN+rVV10's, whose gap is 5.92 eV with the supercell's settings. The 4f electrons of Dy are held in the core, so any band edge, level or trapping that they would bring is left out. Unless it is said below, a deep level stays put while those edges move, so its depth changes by that edge's shift.", "The defect's levels aren't settled, since at a charge of +3 the whole cell rearranged. Started from the same rearrangement, the perfect supercell gains nothing that matters in PBEsol, so the rearrangement is the defect's own, and reaches too far for this cell.", "The study goes on without counting those runs of the defect, so none of the numbers below is settled. That leaves no calculated state at a charge of +3, though one there may be stable. It may lie far lower, so any formation energy below may be far too high, and any charge beyond those that were calculated is a guess. As the Fermi level rises through the gap, the defect's charge goes from +1 to 0, then −1. (+1/0) lies 0.72 eV above the valence-band top and 6.05 eV below the conduction-band bottom. (0/−1) lies 0.89 eV above the valence-band top and 5.87 eV below the conduction-band bottom. A missing state could only deepen the acceptor level.", "At a charge of −1, its 6 nearest Cl (at first 2.79 to 3.15 Å away) move by up to 0.3 Å outwards. At a charge of 0, with one unpaired electron and 93% of the atoms' spin on two Cl, its 6 nearest Cl (at first 2.79 to 3.15 Å away) move by up to 0.3 Å outwards and 0.3 Å inwards. At a charge of +1, one Cl atom nearby moves 1.2 Å towards the site, and then has 1 Cl at 1.99 Å, while one other Cl atom moves 0.7 Å towards the site.", "Formation energy, not settled: −0.23 eV with the Fermi level in mid-gap (1.54 eV at the valence-band top and −3.61 eV at the conduction-band bottom), under the conditions of growth that favour the defect most, with a chemical potential, counted from the element at 0 K, of −3.09 eV for Na, in equilibrium with Cl₂ gas at 1000 K and 1 bar and solid NaCl from the Materials Project. Under the conditions that favour it least, it costs 2.32 eV more. Where the energy is below zero, the defect would form until it had moved the Fermi level. The competing phases have Dy only as trivalent, so a real phase with another valence could raise the defect's least cost. These energies put the crystal 7 meV per atom above its competing phases of other formulas, which is within the functional's error, so it is taken as level with them, which narrows the chemical potentials' range or fixes them.", "At a charge of 0 the defect can capture an electron from the conduction-band bottom, which frees 5.87 eV. Its luminescence isn't settled, since its levels aren't, so these numbers are only for information. The atoms then move, by 7.2 amu^½ Å in mass-weighted distance, and give 1.77 eV to phonons, so the emission peaks at 4.10 eV. Of that relaxation, 0.41 eV is the correction for the cell's size, mostly for the ions' polarisation beyond it. The motion and its forces are only those within the cell. By the forces that set off that motion, the phonons' mean energy is 30 meV, and so the Huang–Rhys factor is 58. That makes the band 0.55 eV wide at half its height in the cold, and 0.75 eV at 300 K. The two states' parabolas cross 2.4 eV up, which is the classical barrier to capture without light. Any error in HSE06's gap passes into these energies.", "At a charge of +3 at least one starting structure didn't settle, or rearranged the whole cell, and is left out.", "These further numbers aren't settled. A state at a charge of +3 isn't counted, since the whole cell rearranged. If it is counted, then by r²SCAN+rVV10's own states, at +3, +2, +1, 0 and −1, (+3/+1) lies 0.42 eV above the valence-band top."], "on_the_method": {"known_error": "This sort of defect wasn't checked systematically, but donors' levels deeper than 0.1 eV were 0.4 eV from measured ones on average, and anion vacancies' 0.6 eV; formation energies were 0.5 eV off for Schottky and Frenkel pairs, nearly all in halides, and a like calculation of neutral oxygen vacancies was 0.8 eV off."}}, "run_times": {"this_property": ["Our DFT code, r²SCAN single point (20 atoms, 24 k-points): 13 s on 4 vCPUs (Intel Xeon).", "Our DFT code, r²SCAN single point (20 atoms, 90 k-points): 13 s on 16 vCPUs (Intel Xeon).", "Our DFT code, r²SCAN single point with band energies, 2 runs (20 atoms, 24 k-points): 7 s (bands at 51 k-points) and 10 s (bands at 24 k-points) on 16 vCPUs.", "Our DFT code, r²SCAN single point with band energies (20 atoms, 40 k-points, bands at 4 k-points): 23 s on 4 vCPUs (Intel Xeon).", "Our DFT code, HSE06 single point with band energies (20 atoms, 12 k-points, bands at 3 k-points): 85 s on 16 vCPUs (Intel Xeon).", "Our DFT code, r²SCAN DFPT Γ-point phonons, permittivity and Born charges with their ground state (20 atoms, 24 k-points, 96-point k-mesh for the field's response in a reduced basis): 10 min on 16 vCPUs (Intel Xeon).", "pydefect, finite-size charge corrections, 18 runs: 2 to 4 s each on 4 vCPUs (AMD EPYC), summing to 55 s.", "Its runs, timed or not, include those on the perfect crystal, and any on an element, but not those behind its hull of competing phases."]}}